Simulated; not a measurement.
{"formula": "C12H22F3OP", "space_group": "Cc", "property": "refractive index and optical absorption", "method": {"name": "r²SCAN+rVV10 by independent particles, moved to HSE06's gap, without excitons, local fields, phonons or spin–orbit coupling", "program": "dft", "known_error": "In our tests on three crystals of molecules or rare-gas atoms the refractive index was 6 to 9% too high, partly because their relaxed cells are denser than the measured ones."}, "notes": ["The onsets rest on HSE06's gap, which is too narrow in such crystals, and leave out excitons, which lower a real edge and so take back much of that error, or reverse it. In our two tests, that gap lay 0.3 and 0.4 eV above the measured edge of absorption.", "Coordinates of k are in the reciprocal axes of the conventional cell.", "The remaining notes are on the crystal's structure and ground state.", "In a crystal of molecules, the gap in r²SCAN+rVV10 was typically 35 to 45% narrower than by G₀W₀ in our tests."], "values": {"refractive_index_at_long_wavelengths": 1.61, "electronic_permittivity": 2.58, "refractive_index_at_589_nm": 1.63, "refractive_index_at_589_nm_by_polarisation": {"along b": 1.59, "at 11° from a": 1.6, "at 22° from c": 1.68}, "birefringence_at_long_wavelengths": 0.076, "birefringence_at_589_nm": 0.093, "abbe_number": 42, "onset_of_direct_absorption_at_1_per_μm_eV": 5.12, "onset_above_band_gap_eV": 0.01, "onset_of_direct_absorption_at_10_per_μm_eV": 5.12, "direct_absorption_at_589_nm_per_μm": 0, "efficiency_of_an_ideal_solar_cell_0.5_μm_thick_by_direct_absorption_percent": 0.0}, "structure": {"cell": {"a": 8.295, "b": 19.779, "c": 8.288, "beta": 101.03}, "sites": [["C", "4a", 0, 0.0392, 0], ["C", "4a", 0.015, 0.1105, 0.0726], ["C", "4a", 0.0239, 0.106, 0.2591], ["C", "4a", 0.0919, 0.4194, 0.9117], ["C", "4a", 0.1012, 0.1765, 0.7136], ["C", "4a", 0.2027, 0.2357, 0.1142], ["C", "4a", 0.2517, 0.1514, 0.8355], ["C", "4a", 0.304, 0.0817, 0.7826], ["C", "4a", 0.3635, 0.3478, 0.4967], ["C", "4a", 0.379, 0.1076, 0.1668], ["C", "4a", 0.3935, 0.2011, 0.8329], ["C", "4a", 0.4432, 0.1235, 0.3293], ["H", "4a", 0.0025, 0.1392, 0.6921], ["H", "4a", 0.0285, 0.1558, 0.3163], ["H", "4a", 0.0539, 0.2238, 0.7546], ["H", "4a", 0.1104, 0.0092, 0.0424], ["H", "4a", 0.1026, 0.2629, 0.0361], ["H", "4a", 0.131, 0.0774, 0.3197], ["H", "4a", 0.1394, 0.1859, 0.5963], ["H", "4a", 0.1865, 0.2359, 0.2414], ["H", "4a", 0.217, 0.0418, 0.7961], ["H", "4a", 0.2568, 0.3708, 0.5352], ["H", "4a", 0.3184, 0.2606, 0.1094], ["H", "4a", 0.3129, 0.0852, 0.6531], ["H", "4a", 0.3404, 0.3482, 0.3628], ["H", "4a", 0.355, 0.2534, 0.8449], ["H", "4a", 0.4249, 0.0672, 0.8503], ["H", "4a", 0.371, 0.2952, 0.5378], ["H", "4a", 0.4324, 0.0665, 0.1091], ["H", "4a", 0.3968, 0.4864, 0.5386], ["H", "4a", 0.4134, 0.4195, 0.7807], ["H", "4a", 0.4304, 0.1954, 0.714], ["H", "4a", 0.4747, 0.4599, 0.3659], ["H", "4a", 0.4994, 0.1904, 0.9301], ["P", "4a", 0.2133, 0.1498, 0.0484], ["O", "4a", 0.3998, 0.1671, 0.422], ["F", "4a", 0.0566, 0.4548, 0.0398], ["F", "4a", 0.1457, 0.4646, 0.8124], ["F", "4a", 0.2217, 0.3796, 0.9736]], "relaxed_in": "r²SCAN+rVV10", "starting_structure": "a measured one from the Crystallography Open Database"}, "ground_state": {"method": "r²SCAN+rVV10", "program": "dft", "energy_above_hull_meV_per_atom": 152, "magnetic_order": "none"}, "notes_on_the_results": {"notes": ["Every transition is moved up by 0.88 eV, which makes the least direct gap 5.12 eV, as in HSE06. That is also its band gap, to within 0.02 eV.", "The transition across r²SCAN+rVV10's least direct gap, at a point near k = (0.26, 1, −0.14), is allowed: its Kane energy 2|p|²/m is 1.35 eV, as a mean over polarisations.", "Some polarisation reaches 1 per μm at 5.12 eV, and each has done so by 6.18 eV. But they don't all reach it at once until 6.57 eV.", "Up to 12 eV, the mean ε₂, smoothed by 0.1 eV, has peaks of 3.2 at 5.2 eV, 0.48 at 7.5 eV and 2.1 at 9.0 eV.", "The remaining notes are on the crystal's structure and ground state.", "Its volume ends 6% smaller than in the measured structure from which it began. The calculation leaves out thermal and zero-point expansion."]}, "run_times": {"this_property": ["HSE06 single point with band energies (78 atoms, 12 k-points, bands at 5 k-points): 1.7 min on 32 vCPUs (Intel Xeon).", "r²SCAN+rVV10 single point with independent-particle optics (78 atoms, 32 k-points, 275 bands, k·p interpolation between the k-points): 1.9 min on 16 vCPUs (Intel Xeon).", "r²SCAN+rVV10 single point with independent-particle optics (78 atoms, 32 k-points, 1 k-point for the optics, 112 empty bands): 40 s on 16 vCPUs (AMD EPYC).", "Together these used 94 vCPU-minutes."]}}